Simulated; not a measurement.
{"formula": "Zr3Au", "space_group": "Pm-3n", "property": "a calculation that gave no result", "of": "relaxed structure and ground state", "method": {"name": "OFR2", "program": "VASP 6.6.1", "in_general": "The crystal is relaxed with density functional theory in VASP, a plane-wave PAW code, using OFR2, a meta-GGA functional that takes the density's Laplacian in place of the orbitals' kinetic energy, with spin. DFT starts from a learned potential's guess (PET-MAD or PET-OMat) where that lies near the starting structure, and from the starting structure too where the guess goes far. A few collinear magnetic orders are tried wherever a moment survives, and the relaxation keeps the starting symmetry unless such an order lowers it. All this is at 0 K, for perfectly ordered crystals, without zero-point energy, spin–orbit coupling, a Hubbard U or long-range dispersion forces. VASP gives the energies, forces and stresses, and our own optimiser moves the atoms and the cell, with the stress corrected for the finite cutoff. In our tests 14 of 17 magnets with up to four atoms gave a result, for 4 to 38 core-hours each, and most larger ones hadn't after three hours on 16 CPUs. Its stress missed its energy's slope by enough to move the volumes of elemental H, Mn and Fe by 4 to 5%, and its forces on Zr were noisy by up to 0.08 eV/Å. Two elements that it doesn't take here converged in it to energies that seem too low by over 0.1 eV per atom, and a compound could do the same."}, "notes": ["Its times may leave out other runs that it had begun."], "structure": {"relaxed_in": null, "starting_structure": "a measured one from the Crystallography Open Database", "before_relaxation": {"space_group": "Pm-3n", "cell": {"a": 5.486}, "sites": [["Zr", "6c", 0.25, 0, 0.5], ["Au", "2a", 0, 0, 0]]}}, "notes_on_the_results": {"notes": ["The electrons did not reach self-consistency."]}, "run_times": {"this_calculation": ["VASP, OFR2 single point (8 atoms, 32 k-points, spin-polarised, light settings): 49 min on 4 vCPUs (AMD EPYC).", "The learned potential PET-OMat, finite-difference Hessian to precondition DFT's relaxation (8 atoms): 15 s on 4 vCPUs (AMD EPYC).", "VASP, OFR2 relaxation, with its SCF unconverged, 2 runs (8 atoms, 128 k-points, spin-polarised): 60 to 63 min each on 16 vCPUs (AMD EPYC).", "VASP, check of an input that wasn't run, unfinished: 3 s on 16 vCPUs (AMD EPYC).", "Together these used 36 vCPU-hours."]}}